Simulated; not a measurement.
{"material": "amorphous CaO on Si", "family": "amorphous insulators on silicon, germanium and other cubic channels", "design": {"channel": "Si", "host": "Ca", "guest": null, "share": 0.2, "nitrogen": 0}, "what": "one periodic stack of amorphous CaO and Si(001), with two interfaces", "formula": "Ca62O78Si88", "method": "A stack is periodic, with two abrupt interfaces on Si(001), and has no native oxide, interlayer, hydrogen or fixed charge. The insulator has just enough extra anions to take the electrons of the faces' cut bonds. The insulator was melted and quenched between the faces by the learned potential PET-MAD, with every mass set to 25 u, under restraints that keep the channel whole, its back bonds free of anions, the anions apart and the film unpolarised. Then r²SCAN relaxed it for up to about eight steps at one k-point, with the channel's inner planes held, and lined up the two sides by the potentials at their atoms. The insulator's edges are medians over 6 cells of the glass alone, which PET-MAD quenched and r²SCAN relaxed. They are from PBE0 with 1/ε∞ of exact exchange, in one snapshot of PET-MAD's zero-point and 300 K vibrations. The channel's edges are HSE06's at r²SCAN's lattice, with the valence edge raised as spin–orbit coupling raises r²SCAN's. The code is our DFT code, but for the channel's lattice and spin–orbit shift and the glass's ε∞, which are VASP's.", "check_against_measurements": {"summary": "This method failed its check, against internal photoemission from one group on 12 channels and photoemission from seven groups on silicon. Between channels, a change in the insulator's conduction edge over the channel's valence edge was 0.68 eV off (root mean square), where 0.5 was allowed and predicting no change gives 0.70. A change of insulator was 0.69 eV off for electrons, against 0.64, and 0.87 for holes, against 0.92. Without silica, both were about twice as far off as predicting no change. Against internal photoemission, the conduction edges of insulators other than silica lay 0.5 eV too low on silicon, on average, and 0.5 eV too high on germanium. Barriers for holes were 0.7 eV too high on average, and Al₂O₃'s and HfO₂'s on silicon 0.9 to 2.3 eV too high. Nine of the alloy channels weren't compared, SiGe among them. The channel's gap, which the barrier for electrons subtracts, is unchecked, as are the density, the permittivity and the bonds.", "properties": {}}, "caveats": ["The potential feels no long-range field, and it sets where the ions near the interface end up, and so the interface's dipole. Melting eight pairs again in r²SCAN moved their mean barriers by up to 0.7 eV, and the standard errors leave that out.", "A stack has a gap if r²SCAN gives it over 0.3 eV at its one k-point. The others are averaged in, and the mean is unsound if they are the majority.", "By our own rule, a cell is partly crystallised if its cations' strongest Bragg peak is over half a perfect crystal's. Glassy ones have 0.15 to 0.4 of it, and some lie between.", "The hybrid's gaps of these glasses can miss those of real films by about 2 eV either way. Silica's is 9.9 eV against a measured 8.9 (Afanas'ev and Stesmans, 2000)."], "this_stack": {"electron_barrier_ev": 1.164, "hole_barrier_ev": 2.487, "r2scan_gap_at_one_k_point_ev": 0.561}, "mean_of_all_stacks": {"electron_barrier_ev": 1.074, "hole_barrier_ev": 2.576, "percent_with_a_gap": 90.0}, "partly_crystallised": false, "strongest_bragg_peak_of_the_cations": 0.385, "mean_atom_of_the_channel_faces": {"bonds_to_insulator_anions": 2.062, "bonds_to_insulator_cations": 0.0, "bonds_along_the_face": 0.0, "share_with_under_four_bonds": 0.0}, "largest_force_left_ev_angstrom": 0.253, "quench_ps": 14.1, "structure_from_learned_potential": {"lattice_angstrom": [[10.88, 0.0, 0.0], [0.0, 10.88, 0.0], [0.0, 0.0, 34.965]], "sites_fractional": [["Si", 0.9945, 0.9671, 0.3896], ["Si", 0.2768, 0.2703, 0.3868], ["Si", 0.0517, 0.5181, 0.4128], ["Si", 0.2393, 0.734, 0.3893], ["Si", 0.54, 0.0193, 0.3902], ["Si", 0.7429, 0.228, 0.387], ["Si", 0.4795, 0.4757, 0.3919], ["Si", 0.7738, 0.7706, 0.3871], ["Si", 0.1216, 0.386, 0.3542], ["Si", 0.3865, 0.1235, 0.3511], ["Si", 0.1275, 0.8646, 0.3485], ["Si", 0.3798, 0.6221, 0.3515], ["Si", 0.6261, 0.3724, 0.3513], ["Si", 0.8873, 0.1193, 0.35], ["Si", 0.633, 0.8775, 0.3483], ["Si", 0.8864, 0.6145, 0.354], ["Si", 0.0055, 0.2552, 0.3125], ["Si", 0.2526, 0.0001, 0.3124], ["Si", 0.9953, 0.7436, 0.3113], ["Si", 0.2491, 0.5009, 0.3123], ["Si", 0.5024, 0.2508, 0.3108], ["Si", 0.7553, 0.0032, 0.3101], ["Si", 0.5015, 0.7503, 0.3119], ["Si", 0.7524, 0.5028, 0.3129], ["Si", 0.125, 0.125, 0.2723], ["Si", 0.375, 0.375, 0.2723], ["Si", 0.125, 0.625, 0.2723], ["Si", 0.375, 0.875, 0.2723], ["Si", 0.625, 0.125, 0.2723], ["Si", 0.875, 0.375, 0.2723], ["Si", 0.625, 0.625, 0.2723], ["Si", 0.875, 0.875, 0.2723], ["Si", 0.0, 0.0, 0.2334], ["Si", 0.25, 0.25, 0.2334], ["Si", 0.0, 0.5, 0.2334], ["Si", 0.25, 0.75, 0.2334], ["Si", 0.5, 0.0, 0.2334], ["Si", 0.75, 0.25, 0.2334], ["Si", 0.5, 0.5, 0.2334], ["Si", 0.75, 0.75, 0.2334], ["Si", 0.125, 0.375, 0.1945], ["Si", 0.375, 0.125, 0.1945], ["Si", 0.125, 0.875, 0.1945], ["Si", 0.375, 0.625, 0.1945], ["Si", 0.625, 0.375, 0.1945], ["Si", 0.875, 0.125, 0.1945], ["Si", 0.625, 0.875, 0.1945], ["Si", 0.875, 0.625, 0.1945], ["Si", 0.0, 0.25, 0.1556], ["Si", 0.25, 0.0, 0.1556], ["Si", 0.0, 0.75, 0.1556], ["Si", 0.25, 0.5, 0.1556], ["Si", 0.5, 0.25, 0.1556], ["Si", 0.75, 0.0, 0.1556], ["Si", 0.5, 0.75, 0.1556], ["Si", 0.75, 0.5, 0.1556], ["Si", 0.125, 0.125, 0.1167], ["Si", 0.375, 0.375, 0.1167], ["Si", 0.125, 0.625, 0.1167], ["Si", 0.375, 0.875, 0.1167], ["Si", 0.625, 0.125, 0.1167], ["Si", 0.875, 0.375, 0.1167], ["Si", 0.625, 0.625, 0.1167], ["Si", 0.875, 0.875, 0.1167], ["Si", 0.0009, 0.0001, 0.0778], ["Si", 0.2519, 0.2486, 0.0774], ["Si", 0.0016, 0.4998, 0.0769], ["Si", 0.2521, 0.7496, 0.0765], ["Si", 0.5009, 0.9999, 0.0754], ["Si", 0.7508, 0.2497, 0.0768], ["Si", 0.5009, 0.5003, 0.0782], ["Si", 0.7504, 0.7517, 0.0774], ["Si", 0.1299, 0.376, 0.0382], ["Si", 0.3757, 0.1275, 0.0361], ["Si", 0.1283, 0.8785, 0.0381], ["Si", 0.3813, 0.6253, 0.0376], ["Si", 0.6264, 0.3783, 0.0386], ["Si", 0.8799, 0.1269, 0.0379], ["Si", 0.6313, 0.8766, 0.036], ["Si", 0.8792, 0.6289, 0.0385], ["Si", 0.0241, 0.2334, 0.9993], ["Si", 0.2279, 0.0217, 0.9971], ["Si", 0.9875, 0.7716, 0.9994], ["Si", 0.2751, 0.4807, 0.9993], ["Si", 0.4846, 0.2757, 0.9988], ["Si", 0.7803, 0.984, 0.9976], ["Si", 0.5273, 0.728, 0.9981], ["Si", 0.7371, 0.5205, 0.0009], ["Ca", 0.1943, 0.6913, 0.6504], ["O", 0.1348, 0.3128, 0.6046], ["Ca", 0.1087, 0.1316, 0.7863], ["O", 0.0077, 0.0536, 0.5745], ["O", 0.1801, 0.6417, 0.786], ["Ca", 0.1528, 0.9213, 0.8621], ["O", 0.7137, 0.2547, 0.7131], ["O", 0.2214, 0.5352, 0.9594], ["Ca", 0.2096, 0.2594, 0.7053], ["O", 0.1987, 0.4821, 0.6928], ["Ca", 0.0096, 0.5059, 0.9449], ["Ca", 0.394, 0.1189, 0.9247], ["O", 0.1856, 0.8877, 0.6225], ["Ca", 0.8907, 0.4017, 0.8454], ["Ca", 0.0808, 0.9707, 0.6803], ["Ca", 0.7031, 0.8807, 0.6278], ["Ca", 0.6347, 0.7621, 0.5398], ["O", 0.5078, 0.0247, 0.8847], ["O", 0.6514, 0.1167, 0.4043], ["O", 0.0845, 0.7656, 0.706], ["O", 0.0382, 0.7249, 0.958], ["O", 0.9932, 0.0517, 0.882], ["Ca", 0.3886, 0.9183, 0.633], ["Ca", 0.4847, 0.6353, 0.6078], ["O", 0.3756, 0.375, 0.9858], ["Ca", 0.313, 0.4845, 0.7774], ["O", 0.5222, 0.2209, 0.8095], ["Ca", 0.0762, 0.0376, 0.5094], ["O", 0.7489, 0.7789, 0.9035], ["O", 0.9892, 0.2295, 0.492], ["Ca", 0.4052, 0.4896, 0.6868], ["O", 0.1669, 0.8331, 0.5238], ["Ca", 0.2878, 0.007, 0.4402], ["O", 0.4744, 0.7775, 0.9581], ["O", 0.0682, 0.5815, 0.5213], ["Ca", 0.2206, 0.8294, 0.7564], ["Ca", 0.3256, 0.2467, 0.8287], ["O", 0.4255, 0.8629, 0.7481], ["O", 0.8609, 0.943, 0.6684], ["O", 0.347, 0.4155, 0.5197], ["Ca", 0.0753, 0.2285, 0.9038], ["O", 0.8084, 0.8146, 0.5767], ["O", 0.4607, 0.7237, 0.5034], ["O", 0.7932, 0.4695, 0.9607], ["O", 0.7427, 0.0348, 0.9558], ["O", 0.8757, 0.878, 0.402], ["O", 0.0173, 0.6271, 0.6193], ["O", 0.7132, 0.8198, 0.7353], ["O", 0.126, 0.1293, 0.9854], ["O", 0.7041, 0.7419, 0.4279], ["Ca", 0.66, 0.3822, 0.5867], ["Ca", 0.3559, 0.8862, 0.5328], ["Ca", 0.3506, 0.3679, 0.5842], ["O", 0.2975, 0.0788, 0.5021], ["Ca", 0.2648, 0.7527, 0.9451], ["Ca", 0.9517, 0.2106, 0.6198], ["O", 0.9074, 0.9053, 0.4952], ["O", 0.5437, 0.224, 0.96], ["Ca", 0.9248, 0.8687, 0.9143], ["O", 0.7527, 0.4526, 0.4875], ["Ca", 0.4716, 0.987, 0.8249], ["Ca", 0.4929, 0.1353, 0.5319], ["Ca", 0.588, 0.3811, 0.8541], ["O", 0.771, 0.2764, 0.8802], ["O", 0.2594, 0.0329, 0.821], ["Ca", 0.2793, 0.6144, 0.5227], ["Ca", 0.8286, 0.9914, 0.5456], ["Ca", 0.4401, 0.6568, 0.8596], ["O", 0.8343, 0.3953, 0.6221], ["Ca", 0.722, 0.4464, 0.6767], ["O", 0.9439, 0.5799, 0.4394], ["O", 0.6712, 0.0426, 0.5073], ["Ca", 0.0449, 0.8294, 0.5804], ["Ca", 0.3747, 0.0503, 0.7229], ["Ca", 0.0289, 0.7459, 0.4813], ["Ca", 0.7479, 0.9434, 0.4566], ["O", 0.4189, 0.2703, 0.7095], ["O", 0.5158, 0.4085, 0.6338], ["Ca", 0.237, 0.2959, 0.4833], ["O", 0.7021, 0.682, 0.654], ["O", 0.6342, 0.6244, 0.9865], ["Ca", 0.0753, 0.5814, 0.7341], ["Ca", 0.4897, 0.7428, 0.4405], ["O", 0.4045, 0.1569, 0.5903], ["Ca", 0.0136, 0.223, 0.4285], ["O", 0.5081, 0.8445, 0.5836], ["O", 0.5603, 0.9851, 0.6705], ["O", 0.2937, 0.8044, 0.4261], ["O", 0.0587, 0.0118, 0.429], ["O", 0.2297, 0.1995, 0.4249], ["Ca", 0.7477, 0.5169, 0.4292], ["Ca", 0.4795, 0.1934, 0.6529], ["Ca", 0.7282, 0.0257, 0.7088], ["O", 0.9178, 0.2323, 0.8005], ["Ca", 0.6052, 0.9047, 0.9226], ["O", 0.0119, 0.2326, 0.682], ["Ca", 0.7514, 0.2465, 0.4904], ["O", 0.9879, 0.7835, 0.8566], ["O", 0.8064, 0.2907, 0.4243], ["Ca", 0.8998, 0.296, 0.7342], ["O", 0.5013, 0.5296, 0.7441], ["O", 0.6359, 0.5732, 0.565], ["O", 0.1711, 0.0252, 0.7362], ["O", 0.2917, 0.0897, 0.6644], ["O", 0.8861, 0.8784, 0.9868], ["O", 0.2623, 0.7396, 0.8824], ["Ca", 0.2073, 0.1103, 0.6043], ["Ca", 0.9577, 0.4454, 0.4911], ["Ca", 0.7787, 0.7352, 0.8425], ["O", 0.8986, 0.4967, 0.7093], ["O", 0.9733, 0.2898, 0.9593], ["O", 0.2731, 0.9663, 0.9567], ["Ca", 0.1018, 0.5001, 0.5779], ["O", 0.3634, 0.4653, 0.8383], ["O", 0.6045, 0.2971, 0.5334], ["Ca", 0.0229, 0.4388, 0.6581], ["O", 0.2742, 0.2449, 0.8937], ["Ca", 0.5588, 0.3162, 0.7523], ["O", 0.2107, 0.3007, 0.7731], ["Ca", 0.5466, 0.7856, 0.6961], ["Ca", 0.686, 0.5856, 0.9157], ["Ca", 0.5547, 0.4803, 0.5065], ["Ca", 0.5665, 0.724, 0.7716], ["Ca", 0.123, 0.6277, 0.8489], ["O", 0.5105, 0.5111, 0.9007], ["Ca", 0.8617, 0.7472, 0.6958], ["O", 0.5322, 0.5314, 0.4317], ["Ca", 0.8167, 0.6206, 0.6023], ["Ca", 0.831, 0.1194, 0.8463], ["O", 0.1033, 0.4133, 0.4422], ["O", 0.5694, 0.79, 0.8301], ["O", 0.7387, 0.5363, 0.8493], ["O", 0.0517, 0.4502, 0.8851], ["Ca", 0.7514, 0.2494, 0.9425], ["O", 0.3776, 0.371, 0.4036], ["O", 0.3984, 0.7068, 0.6613], ["O", 0.2926, 0.5742, 0.5872], ["O", 0.4987, 0.9585, 0.4303], ["Ca", 0.3183, 0.4403, 0.9041], ["O", 0.1498, 0.6304, 0.4085]]}, "structure_after_r2scan": {"lattice_angstrom": [[10.88, 0.0, 0.0], [0.0, 10.88, 0.0], [0.0, 0.0, 34.965]], "sites_fractional": [["Si", 0.9898, 0.9636, 0.3906], ["Si", 0.2766, 0.2635, 0.3844], ["Si", 0.0723, 0.4962, 0.4164], ["Si", 0.2384, 0.7251, 0.3904], ["Si", 0.5363, 0.0184, 0.389], ["Si", 0.7393, 0.227, 0.3863], ["Si", 0.4786, 0.4692, 0.3915], ["Si", 0.7709, 0.7693, 0.3865], ["Si", 0.1219, 0.3839, 0.3559], ["Si", 0.386, 0.1201, 0.3491], ["Si", 0.1234, 0.858, 0.35], ["Si", 0.3806, 0.6195, 0.3515], ["Si", 0.6254, 0.3711, 0.3501], ["Si", 0.8857, 0.1172, 0.3507], ["Si", 0.6319, 0.8776, 0.3483], ["Si", 0.883, 0.6145, 0.3526], ["Si", 0.0039, 0.2548, 0.3133], ["Si", 0.2491, 0.9952, 0.3126], ["Si", 0.9918, 0.7426, 0.3108], ["Si", 0.2471, 0.5005, 0.3127], ["Si", 0.5019, 0.2499, 0.3099], ["Si", 0.7548, 0.0023, 0.31], ["Si", 0.5012, 0.7495, 0.3117], ["Si", 0.7508, 0.5043, 0.3121], ["Si", 0.125, 0.125, 0.2723], ["Si", 0.375, 0.375, 0.2723], ["Si", 0.125, 0.625, 0.2723], ["Si", 0.375, 0.875, 0.2723], ["Si", 0.625, 0.125, 0.2723], ["Si", 0.875, 0.375, 0.2723], ["Si", 0.625, 0.625, 0.2723], ["Si", 0.875, 0.875, 0.2723], ["Si", 0.0, 0.0, 0.2334], ["Si", 0.25, 0.25, 0.2334], ["Si", 0.0, 0.5, 0.2334], ["Si", 0.25, 0.75, 0.2334], ["Si", 0.5, 0.0, 0.2334], ["Si", 0.75, 0.25, 0.2334], ["Si", 0.5, 0.5, 0.2334], ["Si", 0.75, 0.75, 0.2334], ["Si", 0.125, 0.375, 0.1945], ["Si", 0.375, 0.125, 0.1945], ["Si", 0.125, 0.875, 0.1945], ["Si", 0.375, 0.625, 0.1945], ["Si", 0.625, 0.375, 0.1945], ["Si", 0.875, 0.125, 0.1945], ["Si", 0.625, 0.875, 0.1945], ["Si", 0.875, 0.625, 0.1945], ["Si", 0.0, 0.25, 0.1556], ["Si", 0.25, 0.0, 0.1556], ["Si", 0.0, 0.75, 0.1556], ["Si", 0.25, 0.5, 0.1556], ["Si", 0.5, 0.25, 0.1556], ["Si", 0.75, 0.0, 0.1556], ["Si", 0.5, 0.75, 0.1556], ["Si", 0.75, 0.5, 0.1556], ["Si", 0.125, 0.125, 0.1167], ["Si", 0.375, 0.375, 0.1167], ["Si", 0.125, 0.625, 0.1167], ["Si", 0.375, 0.875, 0.1167], ["Si", 0.625, 0.125, 0.1167], ["Si", 0.875, 0.375, 0.1167], ["Si", 0.625, 0.625, 0.1167], ["Si", 0.875, 0.875, 0.1167], ["Si", 0.0001, 0.9998, 0.0779], ["Si", 0.2514, 0.2475, 0.0776], ["Si", 0.0007, 0.4997, 0.0773], ["Si", 0.2506, 0.7499, 0.0768], ["Si", 0.4991, 0.0004, 0.0758], ["Si", 0.7496, 0.25, 0.0772], ["Si", 0.4996, 0.5001, 0.0783], ["Si", 0.7493, 0.7519, 0.0774], ["Si", 0.1265, 0.3733, 0.039], ["Si", 0.3717, 0.1242, 0.0359], ["Si", 0.1253, 0.8765, 0.038], ["Si", 0.3754, 0.6222, 0.0382], ["Si", 0.6225, 0.3751, 0.0389], ["Si", 0.8759, 0.1251, 0.0385], ["Si", 0.6264, 0.876, 0.0365], ["Si", 0.8763, 0.6262, 0.0387], ["Si", 0.0195, 0.2315, 0.0003], ["Si", 0.2221, 0.02, 0.9965], ["Si", 0.982, 0.7704, 0.9998], ["Si", 0.2699, 0.4761, 0.9997], ["Si", 0.4794, 0.2728, 0.999], ["Si", 0.7748, 0.9828, 0.9983], ["Si", 0.5199, 0.7269, 0.9997], ["Si", 0.7308, 0.5193, 0.0017], ["Ca", 0.1544, 0.7232, 0.6628], ["O", 0.1049, 0.3401, 0.6083], ["Ca", 0.0787, 0.1379, 0.7935], ["O", 0.9814, 0.0759, 0.5787], ["O", 0.1622, 0.6478, 0.792], ["Ca", 0.134, 0.9191, 0.8675], ["O", 0.6815, 0.2693, 0.7154], ["O", 0.211, 0.5295, 0.9602], ["Ca", 0.1781, 0.2687, 0.7118], ["O", 0.1654, 0.5036, 0.7019], ["Ca", 0.9967, 0.5055, 0.9472], ["Ca", 0.3808, 0.1244, 0.9248], ["O", 0.1456, 0.912, 0.633], ["Ca", 0.8721, 0.3991, 0.8486], ["Ca", 0.0436, 0.9981, 0.6876], ["Ca", 0.6765, 0.9021, 0.6332], ["Ca", 0.6097, 0.7924, 0.543], ["O", 0.4894, 0.0273, 0.884], ["O", 0.6436, 0.1196, 0.4042], ["O", 0.0451, 0.7873, 0.7158], ["O", 0.0295, 0.7244, 0.958], ["O", 0.9751, 0.057, 0.8824], ["Ca", 0.3545, 0.9378, 0.6351], ["Ca", 0.4515, 0.6497, 0.6074], ["O", 0.3709, 0.3718, 0.9856], ["Ca", 0.2871, 0.4882, 0.7761], ["O", 0.4868, 0.1749, 0.7975], ["Ca", 0.0596, 0.0515, 0.5136], ["O", 0.7252, 0.7853, 0.906], ["O", 0.9472, 0.2212, 0.4927], ["Ca", 0.3707, 0.5026, 0.6868], ["O", 0.1377, 0.8569, 0.5296], ["Ca", 0.2804, 0.0004, 0.4399], ["O", 0.4656, 0.7736, 0.9593], ["O", 0.0596, 0.5857, 0.5222], ["Ca", 0.1913, 0.8532, 0.7667], ["Ca", 0.316, 0.2408, 0.8271], ["O", 0.3934, 0.8696, 0.7521], ["O", 0.826, 0.9634, 0.6749], ["O", 0.3677, 0.4055, 0.5191], ["Ca", 0.0632, 0.2285, 0.9055], ["O", 0.7833, 0.8409, 0.5822], ["O", 0.4484, 0.7142, 0.5036], ["O", 0.7814, 0.4708, 0.9604], ["O", 0.7381, 0.0327, 0.9562], ["O", 0.8704, 0.8763, 0.403], ["O", 0.9931, 0.6516, 0.6259], ["O", 0.679, 0.8384, 0.7391], ["O", 0.1214, 0.1292, 0.9846], ["O", 0.7016, 0.7352, 0.4273], ["Ca", 0.6375, 0.3952, 0.592], ["Ca", 0.3358, 0.8836, 0.5313], ["Ca", 0.3266, 0.3729, 0.5847], ["O", 0.2952, 0.0837, 0.5001], ["Ca", 0.2552, 0.7462, 0.9474], ["Ca", 0.9211, 0.2392, 0.6217], ["O", 0.8873, 0.9191, 0.4984], ["O", 0.5371, 0.2201, 0.9599], ["Ca", 0.9009, 0.8751, 0.917], ["O", 0.749, 0.4575, 0.4883], ["Ca", 0.4491, 0.9785, 0.8233], ["Ca", 0.48, 0.1303, 0.5395], ["Ca", 0.5735, 0.3914, 0.859], ["O", 0.7486, 0.2751, 0.8821], ["O", 0.2293, 0.0098, 0.8208], ["Ca", 0.2732, 0.5926, 0.5176], ["Ca", 0.8015, 0.014, 0.547], ["Ca", 0.4181, 0.6527, 0.8579], ["O", 0.8043, 0.4205, 0.6289], ["Ca", 0.6883, 0.474, 0.6842], ["O", 0.9512, 0.5528, 0.4367], ["O", 0.6259, 0.9915, 0.5132], ["Ca", 0.0127, 0.8611, 0.5882], ["Ca", 0.3508, 0.0661, 0.7301], ["Ca", 0.0119, 0.7591, 0.489], ["Ca", 0.7275, 0.936, 0.4591], ["O", 0.3843, 0.2976, 0.7126], ["O", 0.4775, 0.4198, 0.6337], ["Ca", 0.2841, 0.2916, 0.475], ["O", 0.6735, 0.7028, 0.6586], ["O", 0.6274, 0.6239, 0.9882], ["Ca", 0.0394, 0.6014, 0.7426], ["Ca", 0.4857, 0.7372, 0.4408], ["O", 0.3709, 0.1626, 0.5947], ["Ca", 0.0081, 0.2165, 0.4319], ["O", 0.4677, 0.8591, 0.5848], ["O", 0.5254, 0.9982, 0.6742], ["O", 0.2898, 0.7992, 0.4271], ["O", 0.0529, 0.008, 0.4303], ["O", 0.2248, 0.1878, 0.4209], ["Ca", 0.7497, 0.5147, 0.4287], ["Ca", 0.446, 0.2094, 0.6573], ["Ca", 0.6869, 0.0414, 0.7147], ["O", 0.8861, 0.2339, 0.8028], ["Ca", 0.5842, 0.9131, 0.9253], ["O", 0.9848, 0.2464, 0.6842], ["Ca", 0.7421, 0.2565, 0.4892], ["O", 0.963, 0.7888, 0.8597], ["O", 0.8019, 0.2921, 0.4233], ["Ca", 0.8682, 0.3039, 0.7366], ["O", 0.4877, 0.5453, 0.7397], ["O", 0.6202, 0.5876, 0.5684], ["O", 0.1424, 0.0487, 0.7413], ["O", 0.2641, 0.1113, 0.6706], ["O", 0.8803, 0.8772, 0.9877], ["O", 0.2421, 0.7243, 0.8849], ["Ca", 0.1727, 0.133, 0.6125], ["Ca", 0.9579, 0.4402, 0.4932], ["Ca", 0.7543, 0.7376, 0.8456], ["O", 0.8681, 0.51, 0.7163], ["O", 0.9641, 0.29, 0.9611], ["O", 0.2645, 0.9649, 0.9555], ["Ca", 0.0838, 0.5334, 0.5827], ["O", 0.3789, 0.4489, 0.8327], ["O", 0.6265, 0.2704, 0.5422], ["Ca", 0.994, 0.4592, 0.6641], ["O", 0.261, 0.2462, 0.892], ["Ca", 0.5294, 0.3266, 0.7541], ["O", 0.1842, 0.3055, 0.7795], ["Ca", 0.5095, 0.795, 0.6981], ["Ca", 0.6603, 0.5943, 0.9197], ["Ca", 0.5601, 0.4991, 0.5107], ["Ca", 0.5411, 0.7287, 0.772], ["Ca", 0.0908, 0.6324, 0.8526], ["O", 0.4864, 0.5162, 0.902], ["Ca", 0.8293, 0.7701, 0.7015], ["O", 0.5309, 0.5266, 0.431], ["Ca", 0.789, 0.6411, 0.6075], ["Ca", 0.8042, 0.1169, 0.8485], ["O", 0.1202, 0.3985, 0.4491], ["O", 0.5497, 0.7837, 0.8311], ["O", 0.724, 0.5374, 0.854], ["O", 0.039, 0.4469, 0.8871], ["Ca", 0.7434, 0.2496, 0.9448], ["O", 0.3778, 0.3615, 0.4046], ["O", 0.3626, 0.7206, 0.6615], ["O", 0.2806, 0.575, 0.5806], ["O", 0.4943, 0.954, 0.4286], ["Ca", 0.2942, 0.4441, 0.9022], ["O", 0.1671, 0.6105, 0.4112]]}, "definitions": "The barrier for holes is the channel's valence edge less the insulator's, and that for electrons is the insulator's conduction edge less the channel's. By our own rule, the glass's valence edge passes over one filled level for every 20 anions, which in oxides usually puts it 0.2 to 0.7 eV under the highest, and with nitrogen can put it further. Its conduction edge passes over up to as many empty levels that are spread over fewer than ten atoms.", "run_times": ["r²SCAN and HSE06 on the channel's crystal in our DFT code (8 atoms): 26 s on 16 vCPUs (Intel Xeon).", "melt, quench and vibrations of the glass with PET-MAD, 6 runs (112 atoms): 1,870 to 2,284 s each on 4 vCPUs (AMD EPYC).", "r²SCAN relaxation of the glass in our DFT code, 6 runs (112 atoms): 133 to 741 s each on 16 vCPUs (AMD EPYC).", "levels of the glass in our DFT code, once with HSE06 and twice with dielectric-dependent PBE0, 6 runs (112 atoms): 326 to 710 s each on 16 vCPUs (AMD EPYC, Intel Xeon).", "melt and quench of the insulator on the channel with PET-MAD, 10 runs (228 atoms): 492 to 1,192 s each on 16 vCPUs (AMD EPYC, Intel Xeon).", "r²SCAN relaxation of the stack in our DFT code, 10 runs (228 atoms): 151 to 983 s each on 16 vCPUs (AMD EPYC, Intel Xeon)."]}